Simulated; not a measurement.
{"material": "amorphous Ge₈Se₆₀Te₃₂", "family": "infrared chalcogenide glasses", "design": {"base": "Se", "second": "Ge", "second_percent": 8, "third": "Te", "third_percent": 32, "fourth": null, "fourth_percent": 0}, "nominal_atomic_percent": {"Ge": 8.0, "Se": 60.0, "Te": 32.0}, "method": "One cell of this glass. A learned potential (a NEP) made a melt of about 100 atoms at 1400 K. The DFT code then cooled it on r²SCAN+rVV10's own forces, from 1200 to 300 K at 14 K/ps under 0.3 GPa, at Γ, with large-core PAW datasets, a cutoff of 300 eV, a smearing of 0.15 eV, steps of 10 fs and a loose convergence of the electrons. It then relaxed the atoms and the volume at 0 K, with its usual datasets. One cell's values scatter about the glass's. The load was chosen to bring six trial glasses near their measured densities when a learned potential cooled them. So fast a quench leaves more disorder than a real glass has, and the composition may really crystallise or unmix. The DFT code calculated the cells in r²SCAN+rVV10 at Γ, without spin. A cell counts as relaxed if no force is over 0.15 eV/Å. A learned potential proposes how the ions follow a strain or a field, and directions in which it slides are pinned. That can leave one cell's modulus a fifth too high. The moduli are Voigt's averages, an upper bound. Neighbours are counted within 0.4 Å of the sum of their covalent radii but not across four-membered rings, and their means are over the atoms. The mean bond length averages each kind of bond's median. The formation energy is from the elements' crystals, in the same build and at the same cutoff but on their own k-meshes, with no correction. The electrons' responses are plain r²SCAN's. ε∞ and the Born charges are by perturbation theory, on a shifted 2×2×2 mesh. The spectrum is the DFT code's, of independent electrons on a 2×2×2 mesh, with the empty bands raised by HSE06's shift. Tauc's line is fitted where α is 100,000 to 400,000 per cm. The index is at 1550 nm, from that spectrum alone. The index leaves out the defects' absorption, below the Tauc gap or under 0.25 eV in r²SCAN. From that cut up to the foot of the range of Tauc's fit, or to 0.2 eV above the cut if that is higher, ε₂ is capped by a curve of Tauc's form, (1 − cut/E)², which is scaled to meet the spectrum there, so that ε₂ falls to zero with no step. That shape is a choice. The cut, and the share of ε₂ that the cap keeps, are the whole glass's. A nearly gapless cell's index can be a fifth from the others'. In plain r²SCAN this cell's gap is 0.91 eV at Γ, but 0.78 eV on the spectrum's mesh, so a gap at Γ overstates its band gap.", "check_against_measurements": "None of these values has been checked against measurements.", "atoms_in_the_cell": {"Ge": 8, "Se": 60, "Te": 32}, "density_g_per_cm3": 4.775, "youngs_modulus_gpa": null, "mean_coordination": 2.24, "mean_bond_length_angstrom": 2.503, "formation_energy_ev_per_atom": 0.021, "static_dielectric_constant": 13.881, "refractive_index": 3.131, "tauc_gap_ev": 1.06, "bulk_modulus_gpa": null, "shear_modulus_gpa": null, "electronic_dielectric_constant": 9.782, "hse06_gap_between_levels_at_gamma_ev": 1.338, "failures": [], "structure_relaxed_by_dft": {"cubic_cell_side_angstrom": 14.843, "positions_angstrom": {"Ge": [[6.683, 3.22, 5.685], [7.902, 1.264, 0.389], [13.067, 4.916, 5.406], [5.347, 0.54, 3.089], [4.398, 2.245, 0.08], [4.489, 7.756, 1.091], [13.156, 10.671, 1.301], [9.354, 4.508, 6.67]], "Se": [[4.83, 6.358, 5.512], [13.233, 13.801, 4.463], [0.564, 12.633, 11.399], [3.339, 6.015, 8.456], [11.578, 3.629, 6.801], [0.384, 3.927, 5.722], [5.915, 9.635, 0.81], [4.615, 2.23, 8.899], [13.042, 7.189, 6.152], [13.759, 9.24, 13.048], [7.107, 10.415, 8.182], [3.503, 4.207, 13.928], [9.455, 0.207, 13.727], [3.999, 8.97, 10.538], [12.591, 1.947, 0.123], [11.927, 12.733, 1.386], [11.073, 9.706, 8.275], [12.168, 0.826, 5.536], [11.073, 1.127, 1.894], [0.696, 10.032, 4.21], [5.162, 14.181, 11.316], [7.14, 9.574, 11.913], [6.488, 2.537, 13.818], [12.444, 4.982, 3.109], [11.97, 5.787, 10.377], [13.347, 9.446, 3.381], [9.261, 2.559, 1.918], [4.502, 2.64, 2.416], [9.24, 8.653, 4.484], [12.591, 9.92, 11.051], [4.044, 1.518, 10.957], [3.31, 11.163, 9.973], [6.961, 9.109, 4.484], [6.715, 14.308, 1.43], [10.459, 7.402, 11.204], [9.538, 6.561, 7.821], [4.105, 7.28, 13.583], [1.242, 4.407, 2.0], [1.553, 3.531, 10.959], [3.847, 13.812, 4.004], [8.153, 4.72, 4.602], [12.148, 9.008, 14.743], [2.392, 8.179, 1.949], [11.994, 5.637, 14.176], [9.938, 11.824, 5.562], [0.445, 14.623, 5.28], [5.652, 5.985, 2.115], [9.072, 11.837, 13.818], [8.837, 9.46, 13.454], [7.878, 2.985, 7.75], [1.094, 0.132, 0.83], [0.521, 10.522, 6.498], [3.75, 11.461, 7.704], [9.68, 12.025, 1.223], [4.447, 3.977, 5.744], [7.305, 6.097, 0.391], [0.385, 11.183, 0.278], [9.821, 8.581, 2.201], [3.31, 0.738, 7.384], [6.578, 0.911, 5.106]], "Te": [[9.517, 6.125, 1.619], [4.583, 11.725, 2.529], [11.008, 3.342, 13.615], [14.351, 6.985, 8.343], [13.361, 13.154, 12.743], [3.194, 0.051, 14.194], [1.676, 14.484, 8.925], [13.732, 5.653, 12.323], [0.088, 10.296, 10.152], [7.149, 6.966, 8.607], [7.071, 11.592, 3.723], [11.593, 13.251, 10.663], [13.932, 2.792, 10.703], [2.128, 6.032, 10.679], [14.506, 6.356, 2.375], [1.948, 8.187, 7.591], [6.109, 12.679, 7.383], [0.599, 2.044, 3.995], [2.729, 7.598, 4.71], [9.726, 0.738, 4.907], [14.268, 1.183, 8.46], [1.177, 12.773, 2.143], [11.072, 1.083, 10.1], [6.829, 5.193, 10.63], [1.033, 3.771, 14.334], [7.118, 14.242, 9.777], [8.833, 5.929, 12.465], [4.778, 9.69, 13.103], [9.241, 11.037, 9.446], [12.225, 11.315, 6.57], [8.666, 1.362, 11.542], [9.267, 13.796, 7.022]]}}, "notes_on_the_results": {"why_null": "Values of youngs_modulus_gpa, bulk_modulus_gpa and shear_modulus_gpa that aren't known to be sound are left out."}, "run_times": ["melt and quench on a learned NEP in LAMMPS, and an anneal on PET-MAD-S 1.6, of which only 4 hot melts are used here, 6 runs (100 atoms): 864 to 1,839 s each on 4 vCPUs (AMD EPYC).", "r²SCAN+rVV10 dynamics in the DFT code, for one of a quench's four stages, 16 runs (100 atoms): 171 to 221 s each on one H100.", "r²SCAN+rVV10 relaxation, 4 runs (100 atoms): 233 to 377 s each on 8 vCPUs (AMD EPYC, Intel Xeon).", "r²SCAN optical spectrum and HSE06 levels in the DFT code, 4 runs (100 atoms): 149 to 468 s each on 16 vCPUs (AMD EPYC, Intel Xeon).", "r²SCAN+rVV10 elastic constants in the DFT code, with the ions' moves proposed by the learned potential PET-MAD-S 1.6, 4 runs (100 atoms): 195 to 360 s each on 16 vCPUs (AMD EPYC).", "r²SCAN response to a field in the DFT code, 4 runs (100 atoms): 23 to 34 s each on one H100.", "r²SCAN+rVV10 force constants in the DFT code, along moves proposed by the learned potential PET-MAD-S 1.6, 4 runs (100 atoms): 165 to 496 s each on 16 vCPUs (AMD EPYC, Intel Xeon)."]}